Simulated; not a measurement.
{"formula": "Sr3Mn2ScO9", "space_group": "P-3m1", "property": "relaxed structure and formation energy", "method": {"name": "r²SCAN+U (U = 1.7 eV on Mn)", "program": "dft", "known_error": "On oxides and halides with a U in our tests, it missed measured formation enthalpies by 0.03 eV per atom and volumes by 1% on average. Its competing phases and elements may have used any of our builds. Put on one zero, their energies agreed within 0.13 meV per atom in nine of ten, but about one magnetic run in fifty ended in another state."}, "notes": ["A learned potential took the relaxation's first steps, and DFT finished it. No distortion of lower symmetry was looked for, except any that an order of spins or orbitals brings, so the crystal may be unstable against one.", "The hull is built from a list of measured and predicted phases of these elements, in the same method. Most of those were relaxed by a learned potential and then loosely by DFT, which in a few left the potential's cell as it was.", "The energies of the metals with a U, and of O₂, F₂ and Cl₂, each have a shift that is fitted to measured formation enthalpies.", "The states at the Fermi level are averaged over about 0.1 eV.", "A label such as Sr1 counts that element's sites, in the structure's order.", "Our list of phases has no other structure of this formula, so none was compared.", "r²SCAN+U can choose the wrong magnetic order, or give one to a crystal that really has none."], "caution": "Some of these results are doubtful; see the notes after them.", "structure": {"cell": {"a": 5.504, "c": 6.763}, "sites": [["Sr", "1a", 0, 0, 0], ["Sr", "2d", "1/3", "2/3", 0.3268], ["Mn", "2d", "1/3", "2/3", 0.8339], ["Sc", "1b", 0, 0, 0.5], ["O", "3e", 0.5, 0, 0], ["O", "6i", 0.1743, 0.8257, 0.6782]], "relaxed_in": "r²SCAN+U (U = 1.7 eV on Mn)", "before_relaxation": {"source": "a calculated one from the Alexandria database", "space_group": "P-3m1", "cell": {"a": 5.574, "c": 6.852}, "sites": [["Sr", "1a", 0, 0, 0], ["Sr", "2d", "1/3", "2/3", 0.3259], ["Mn", "2d", "1/3", "2/3", 0.8339], ["Sc", "1b", 0, 0, 0.5], ["O", "3e", 0.5, 0, 0], ["O", "6i", 0.1735, 0.8265, 0.6774]]}}, "values": {"formation_energy_eV_per_atom": -2.776, "energy_above_hull_meV_per_atom": 17, "band_gap_eV": 0.0, "states_at_fermi_level_per_eV_per_atom": 0.23, "unenhanced_sommerfeld_coefficient_mJ_per_K2_per_mol_of_atoms": 0.55, "density_g_per_cm3": 5.26, "volume_Å3_per_atom": 11.83, "magnetic_order": "ferromagnetic", "kind_of_order_is_decided_in_this_method": true, "net_moment_μB_per_formula_unit": 7.0, "dimensions_of_bonding": 3, "is_polar": false, "nearest_neighbours_Å": {"Mn–O": 1.85, "Sc–O": 2.05, "Sr–O": 2.72}, "neighbours": {"Sr1": "12 O (6 at 2.74 and 6 at 2.75 Å) [SrO₁₂ cuboctahedron]", "Sr2": "12 O (3 at 2.72, 6 at 2.75 and 3 at 2.82 Å) [SrO₁₂ cuboctahedron]", "Mn": "6 O (3 at 1.85 and 3 at 1.95 Å) [MnO₆ octahedron]", "Sc": "6 O at 2.05 Å [ScO₆ octahedron]", "O1": "2 Mn at 1.95 Å (180° apart) and 4 Sr (2 at 2.72 and 2 at 2.75 Å)", "O2": "1 Mn at 1.85 Å, 1 Sc at 2.05 Å (Mn–O–Sc 179°) and 4 Sr (1 at 2.74, 2 at 2.75 and 1 at 2.82 Å)"}, "shortest_distances_of_other_pairs_Å": {"Sr–Mn": 3.33, "Sr–Sc": 3.38, "Sr–Sr": 3.87, "Mn–Mn": 3.89, "Mn–Sc": 3.9}, "lowest_mixture_of_other_formulas": [{"formula": "SrMnO3", "space_group": "C222_1", "share_of_atoms": 0.444, "formation_energy_eV_per_atom": -2.551, "structure_is_from": "the Materials Project"}, {"formula": "Sr7Mn4O15", "space_group": "P2_1/c", "share_of_atoms": 0.289, "formation_energy_eV_per_atom": -2.709, "structure_is_from": "the Materials Project"}, {"formula": "Sc2O3", "space_group": "Ia-3", "share_of_atoms": 0.167, "formation_energy_eV_per_atom": -3.946, "structure_is_from": "the Materials Project"}, {"formula": "SrO2", "space_group": "C2/c", "share_of_atoms": 0.1, "formation_energy_eV_per_atom": -2.196, "structure_is_from": "OQMD"}], "energy_above_that_mixture_meV_per_atom": 17}, "notes_on_the_results": {"notes": ["Through its 12 O, Sr1 shares faces with 6 Sr, 6 Mn and 2 Sc, and corners with 12 Sr. Through its 12 O, Sr2 shares faces with 6 Sr, 5 Mn and 3 Sc, and corners with 12 Sr. Through its 6 O, Mn shares faces with 8 Sr, and corners with 3 Mn (Mn–O–Mn 180°) and 3 Sc. Through its 6 O, Sc shares faces with 8 Sr, and corners with 6 Mn.", "The formation energy is relative to fcc Sr (ferromagnetic in r²SCAN, unlike the real metal; the moments lower that metal by about 8 meV per Sr atom), Mn's fitted energy, hcp Sc (ferromagnetic in r²SCAN, unlike the real metal; the moments lower that metal by about 40 meV per Sc atom) and O₂'s fitted energy.", "The SrO₂ in the mixture lies 9 meV per atom below a measured form, which is in space group I4/mmm (COD 1010114).", "The Mn ions lie on a symmetry axis and, by a rough count from the net moment, may have their d level partly filled. Uniform strains that split it led to no clearly lower state, but no run started from a Jahn–Teller distortion that alternates from ion to ion. So r²SCAN+U could have missed a gap that needs such a distortion, or an order of the orbitals or charges.", "Occupations of the d shells' natural orbitals, out of 1 for each spin, with U = 1.7 eV on Mn: Mn, majority 0.99 × 3, 0.45 × 2 and minority 0.33 × 2, 0.15 × 3.", "The electrons with a U may settle in several states, and this is the lowest that a search found in this cell.", "Its Fermi level lies about 0.3 eV below a gap of about 1.5 eV, with 1 hole between them for every 15 atoms.", "The crystal comes out as a metal with its U, which suits insulators: a U favours moments, and an order of charges or orbitals that would open a gap can be missed."]}, "run_times": {"relaxation_and_ground_state": ["The learned potential PET-OMat, first guess at the structure, which DFT may not use (15 atoms): 9 s on 4 vCPUs (AMD EPYC).", "r²SCAN+U single point, 18 runs (15 atoms): from 7 s (36 k-points, spin-polarised, light settings) to 33 s (4×4×4 k-mesh, spin-polarised) on 4 vCPUs, summing to 6.1 min.", "r²SCAN+U single point, 18 runs (spin-polarised): from 9 s (15 atoms, 135 k-points, light settings) to 58 s (60 atoms, 96 k-points, light settings) on 16 vCPUs (AMD EPYC), summing to 6.1 min.", "r²SCAN+U search for the lowest filling of the orbitals, 2 runs (15 atoms, 18 k-points, spin-polarised, light settings): 8 to 22 s each on 4 vCPUs (AMD EPYC).", "r²SCAN+U relaxation, 3 runs (spin-polarised): from 19 s (15 atoms, 288 k-points, 6 steps) to 27 s (30 atoms, 144 k-points, 5 steps) on 16 vCPUs (AMD EPYC), summing to 72 s.", "r²SCAN+U single point with band energies, 2 runs (15 atoms, 486 k-points, spin-polarised): 14 s (bands at 17 k-points) and 23 s (bands at 131 k-points) on 16 vCPUs (AMD EPYC).", "Together these used 2.6 vCPU-hours."]}}